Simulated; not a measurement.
{"formula": "Eu2SiN3", "space_group": "Cmce", "property": "Mössbauer parameters", "of": {"nucleus": "151Eu"}, "method": {"name": "r²SCAN", "program": "dft", "known_error": "In our tests its isomer shifts missed 26 measured ones by 1.3 mm/s on average, of a range of 14."}, "notes": ["The parameters are for atoms at rest. Velocities are for the γ ray of 21.54 keV. The coupling is eQVzz, for the ground level's tabulated quadrupole moment Q of +903 mb (Stone, IAEA, INDC(NDS)-0833, 2021). A site's number counts its element's sites in the structure's order.", "The isomer shift is against EuF₃, from the density at the nucleus by a straight line that is fitted to the measured shifts of 26 sites. It spreads the shifts of Eu(II) about half as widely again as they are measured. For Eu(III) it has held only in oxides and a fluoride. Beside Cl and Br, r²SCAN left that ion partly divalent, and its shift 4 mm/s too low. We haven't compared this nucleus's calculated couplings with measured ones.", "Spin–orbit coupling is left out, which can move the gradients at and beside Eu. In our tests it moved some heavy elements' by next to nothing, and Bi's in Bi₂Se₃ by over half.", "The gradients are those of the magnetic state, whose order, uneven filling of the orbitals or slight distortion can give a site a gradient or an asymmetry that the structure's symmetry forbids.", "In a metal, Eu that is really trivalent or of intermediate valence can come out too nearly divalent, with a shift that is several mm/s too low.", "The remaining notes are on the crystal's structure and ground state.", "r²SCAN can make the volume of a compound of divalent Eu 5% too small.", "r²SCAN can choose the wrong magnetic order in a metal."], "caution": "The crystal's structure or ground state is in some doubt; see the notes after the results.", "structure": {"cell": {"a": 5.419, "b": 10.607, "c": 11.642}, "sites": [["Eu", "8f", 0, 0.0516, 0.1439], ["Eu", "8f", 0, 0.1408, 0.5757], ["Si", "8f", 0, 0.2429, 0.3353], ["N", "8e", 0.25, 0.2801, 0.25], ["N", "8f", 0, 0.0808, 0.3665], ["N", "8f", 0, 0.1587, 0.9551]], "relaxed_in": "r²SCAN", "starting_structure": "a measured one from the Crystallography Open Database"}, "values": {"sites": {"Eu1": {"isomer_shift_mm_per_s": -6.3, "quadrupole_coupling_mm_per_s": null}, "Eu2": {"isomer_shift_mm_per_s": -4.2, "quadrupole_coupling_mm_per_s": null}}, "mean_isomer_shift_mm_per_s": -5.2}, "ground_state": {"method": "r²SCAN", "program": "dft", "energy_above_hull_meV_per_atom": 0, "magnetic_order": "ferromagnetic"}, "notes_on_the_results": {"notes": ["At Eu1 the calculation gives a quadrupole coupling eQVzz of −20.93 mm/s, from Vzz = −16.7 towards a neighbouring N and η = 0.14, with Vzz in 10²¹ V/m².", "At Eu2 the calculation gives a quadrupole coupling eQVzz of −11.68 mm/s, from Vzz = −9.30 at 67° to its shortest bond (to N) and η = 0.61, with Vzz in 10²¹ V/m².", "No quadrupole coupling is given as a value, since the f shell isn't half full, and this calculation can't be relied on for which of its orbitals are filled.", "No hyperfine field is given, since in our tests at Eu and Gd its contact part was 3 to 8 times the whole measured field.", "The remaining notes are on the crystal's structure and ground state.", "Its Eu has a moment of about 6 μB, which marks it as trivalent, or nearly so. The real trivalent ion has no moment in its ground state, since its orbital moment, which is left out here, cancels its spin. r²SCAN also puts its one empty majority-spin 4f level at or just above the Fermi level, which closes any real gap or makes it far too narrow.", "r²SCAN puts europium's filled 4f states too high, which often closes a gap, and then makes its magnetic order unreliable. In that functional the crystal's electrons nearly fill whole bands, so the real one may well be a semiconductor."]}, "run_times": {"this_property": ["r²SCAN single point with electric field gradients, 2 runs (24 atoms, spin-polarised): 2.2 min (320 k-points) and 3.5 min (576 k-points) on 16 vCPUs (AMD EPYC)."]}}